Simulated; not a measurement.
{"formula": "Zr2NiPtSn2", "space_group": "Pm", "property": "Bader charges", "method": {"name": "r²SCAN, with Bader's analysis of the density", "program": "our DFT code", "known_error": "In our tests on over 100 crystals, our DFT code's and VASP's mean charges of an element differed by 0.01 e in the median, and by about 0.3 e at most, in perchlorates, where our DFT code's match a calculation with all the electrons."}, "notes": ["Sites are numbered by element in the order of the structure's list, and are given only where an element's atoms differ by 0.05 e or more.", "A Bader charge is not an oxidation state: in a salt it's usually smaller, and in an alloy it also counts how the atoms share the space.", "Our own script averages the atoms' charges, and gives any maximum of the density on a bond between two like atoms of a non-metal or metalloid to those atoms.", "The values leave out spin–orbit coupling.", "The remaining notes are on the crystal's structure and ground state.", "In an intermetallic compound, boride, carbide or silicide of a transition metal, the gap in r²SCAN can be too wide as well as too narrow.", "With spin–orbit coupling a gap in r²SCAN is usually too narrow, so it needn't be nearer the real one than the gap without."], "caution": "The crystal's structure or ground state is in some doubt; see the notes after the results.", "values": {"mean_charges_e": {"Zr": 1.66, "Ni": -1.13, "Pt": -1.9, "Sn": -0.14}, "charges_of_unlike_sites_e": {"Zr1": 1.56, "Zr2": 1.66, "Zr3": 1.7, "Zr4": 1.71, "Zr5": 1.65, "Zr6": 1.71, "Zr7": 1.61, "Zr8": 1.66, "Sn1": 0.02, "Sn2": -0.33, "Sn3": -0.12, "Sn4": -0.14, "Sn5": -0.29, "Sn6": -0.14, "Sn7": 0.21, "Sn8": -0.32}, "mean_basin_volumes_Å3": {"Zr": 15.0, "Ni": 17.9, "Pt": 26.3, "Sn": 24.1}}, "structure": {"cell": {"a": 7.669, "b": 4.42, "c": 14.658, "beta": 99.88}, "sites": [["Zr", "1a", 0, 0, 0], ["Zr", "1a", 0.2429, 0, 0.7506], ["Zr", "1a", 0.492, 0, 0.5022], ["Zr", "1a", 0.7466, 0, 0.2437], ["Zr", "1b", 0.0049, 0.5, 0.5034], ["Zr", "1b", 0.2458, 0.5, 0.2438], ["Zr", "1b", 0.5006, 0.5, 0.0035], ["Zr", "1b", 0.7575, 0.5, 0.755], ["Ni", "1a", 0.1857, 0, 0.5648], ["Ni", "1a", 0.687, 0, 0.0615], ["Ni", "1a", 0.939, 0, 0.8153], ["Ni", "1b", 0.1859, 0.5, 0.061], ["Pt", "1a", 0.4339, 0, 0.3102], ["Pt", "1b", 0.437, 0.5, 0.8147], ["Pt", "1b", 0.6868, 0.5, 0.5653], ["Pt", "1b", 0.9359, 0.5, 0.3106], ["Sn", "1a", 0.1235, 0, 0.3798], ["Sn", "1a", 0.3708, 0, 0.1183], ["Sn", "1a", 0.6337, 0, 0.8793], ["Sn", "1a", 0.8821, 0, 0.6299], ["Sn", "1b", 0.1192, 0.5, 0.8786], ["Sn", "1b", 0.3659, 0.5, 0.6251], ["Sn", "1b", 0.6239, 0.5, 0.3754], ["Sn", "1b", 0.8729, 0.5, 0.1182]], "relaxed_in": "r²SCAN", "starting_structure": "a calculated one from the Open Quantum Materials Database"}, "ground_state": {"method": "r²SCAN", "program": "our DFT code", "energy_above_hull_meV_per_atom": 16, "magnetic_order": "none"}, "notes_on_the_results": {"notes": ["The remaining notes are on the crystal's structure and ground state.", "The ground state's band edges weren't searched for again with spin–orbit coupling, so its gap with that may be too wide."]}, "run_times": {"this_property": ["Our DFT code, r²SCAN single point with Bader charges (24 atoms, 84 k-points): 61 s on 16 vCPUs (AMD EPYC)."]}}